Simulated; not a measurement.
{"formula": "NiFe3V2(PO4)6", "space_group": "P1", "property": "orbital make-up of the electronic states", "method": {"name": "r²SCAN+U (U = 2.4 eV on Ni, 2.5 eV on Fe and 1 eV on V), with Löwdin's projections of the states", "program": "our DFT code", "known_error": "In our tests on eleven compounds of Cr to Ni, VASP's U, which acts on other orbitals than our DFT code's, gave the d states 1 to 9 points more of the valence edge, in one made the lowest empty state another band's, and moved the d states' centre up by up to 0.4 eV and the anion's p down by up to 0.6 in the five where those were compared, while another choice of orbitals often changes a share by 10 to 60% of itself."}, "notes": ["Our DFT code projects the states on free atoms' orbitals, made orthogonal by Löwdin's method, and our own script averages over energy, so counts and shares are approximate.", "A shell's centre is the mean energy of the middle 80% of its filled states, over all its element's atoms, and its marks are the means around their 10% and 90% points. Its count includes its share of the bonds, so a formally empty shell has one too.", "What a shell has below the lowest energy that is counted, as in the 2s bands of N, O and F, is left out, so its count can be short.", "Energies are from the valence-band top, and states are counted down to −12 eV. A shell may have gaps between its marks, so its centre is a mean and needn't be a level. Weight in a distant band can pull a mark far out, and the centre too.", "The U lowers the filled states of the shell that it acts on and raises the empty ones, so these figures depend on its size.", "The shares of the highest filled and the lowest empty state are means over any states that are degenerate with them. Those within 0.3 eV can differ, since a flatter band nearby can outweigh that state.", "The rest of the states lies in shells that aren't named, such as most elements' outer s, or in no orbital, as between the atoms. Most metals' empty p shells aren't projected on, so their neighbours' counts and shares take in part of that weight.", "The remaining notes are on the crystal's structure and ground state.", "In our tests on oxides, the gap in r²SCAN with a U missed measured ones by 0.5 eV on average, and was about as often too wide as too narrow.", "r²SCAN+U can choose the wrong magnetic order, or give one to a crystal that really has none.", "With a U, an order of the d orbitals can distort a crystal far more than it really does."], "caution": "The crystal's structure or ground state is in some doubt; see the notes after the results.", "values": {"filled_shells": {"Ni 3d": {"electrons_per_atom": 8.2, "centre_eV": -2.27, "lower_mark_eV": -5.2, "upper_mark_eV": -0.5}, "Fe 3d": {"electrons_per_atom": 5.6, "centre_eV": -6.01, "lower_mark_eV": -8.1, "upper_mark_eV": -2.1}, "V 3d": {"electrons_per_atom": 3.0, "centre_eV": -2.67, "lower_mark_eV": -7.0, "upper_mark_eV": -0.1}, "P 3p": {"electrons_per_atom": 1.0, "centre_eV": -5.67, "lower_mark_eV": -7.6, "upper_mark_eV": -2.6}, "O 2p": {"electrons_per_atom": 5.1, "centre_eV": -3.49, "lower_mark_eV": -7.4, "upper_mark_eV": -0.8}}, "shares_within_0.3_eV_of_the_valence_band_top_percent": {"O 2p": 51, "V 3d": 32, "Ni 3d": 14, "Fe 3d": 1, "P 3p": 1, "the rest": 2}, "shares_within_0.3_eV_of_the_conduction_band_bottom_percent": {"V 3d": 69, "O 2p": 27, "Fe 3d": 1, "Ni 3d": 1, "P 3p": 1, "the rest": 2}, "shares_of_the_highest_filled_state_percent": {"V 3d": 53, "O 2p": 43, "Fe 3d": 1, "Ni 3d": 1, "the rest": 1}, "shares_of_the_lowest_empty_state_percent": {"V 3d": 74, "O 2p": 22, "P 3p": 1, "the rest": 2}}, "structure": {"cell": {"a": 8.231, "b": 8.255, "c": 8.288, "alpha": 62.53, "beta": 62.58, "gamma": 62.77}, "sites": [["Ni", "1a", 0, 0, 0], ["Fe", "1a", 0.2099, 0.2087, 0.2063], ["Fe", "1a", 0.5016, 0.5021, 0.503], ["Fe", "1a", 0.7101, 0.7085, 0.707], ["V", "1a", 0.3574, 0.3569, 0.3558], ["V", "1a", 0.8571, 0.8567, 0.8562], ["P", "1a", 0.1055, 0.4054, 0.8069], ["P", "1a", 0.3074, 0.9063, 0.6034], ["P", "1a", 0.4037, 0.8064, 0.1045], ["P", "1a", 0.6048, 0.3044, 0.9041], ["P", "1a", 0.8069, 0.1048, 0.404], ["P", "1a", 0.9063, 0.6045, 0.3043], ["O", "1a", 0.0296, 0.2548, 0.8441], ["O", "1a", 0.1006, 0.9133, 0.7535], ["O", "1a", 0.1124, 0.457, 0.2863], ["O", "1a", 0.179, 0.3659, 0.9627], ["O", "1a", 0.2554, 0.4309, 0.602], ["O", "1a", 0.2547, 0.8412, 0.0283], ["O", "1a", 0.2899, 0.1113, 0.4544], ["O", "1a", 0.3576, 0.7521, 0.5241], ["O", "1a", 0.3608, 0.9618, 0.18], ["O", "1a", 0.4266, 0.6003, 0.2561], ["O", "1a", 0.4569, 0.2855, 0.1079], ["O", "1a", 0.4617, 0.8646, 0.6807], ["O", "1a", 0.5275, 0.3506, 0.7497], ["O", "1a", 0.5997, 0.2548, 0.4283], ["O", "1a", 0.6137, 0.7961, 0.9531], ["O", "1a", 0.6812, 0.461, 0.8598], ["O", "1a", 0.752, 0.5247, 0.3519], ["O", "1a", 0.7568, 0.0985, 0.9121], ["O", "1a", 0.7964, 0.9523, 0.6128], ["O", "1a", 0.8433, 0.0296, 0.2544], ["O", "1a", 0.8623, 0.6805, 0.4598], ["O", "1a", 0.9142, 0.7557, 0.0988], ["O", "1a", 0.9519, 0.6146, 0.7964], ["O", "1a", 0.9627, 0.1806, 0.3629]], "relaxed_in": "r²SCAN+U (U = 2.4 eV on Ni, 2.5 eV on Fe and 1 eV on V)", "starting_structure": "a calculated one from the Alexandria database"}, "ground_state": {"method": "r²SCAN+U", "program": "our DFT code", "energy_above_hull_meV_per_atom": 79, "magnetic_order": "ferrimagnetic"}, "notes_on_the_results": {"notes": ["The remaining notes are on the crystal's structure and ground state.", "The crystal's structure is within 0.1 Å of space group R3.", "The crystal's relaxation began in space group R3 with 36 atoms in the primitive cell, and didn't keep that symmetry.", "The electrons with a U may settle in several states, and this is the lowest that a search found in this cell."]}, "run_times": {"this_property": ["Our DFT code, r²SCAN+U single point with density of states (36 atoms, 5×5×5 k-mesh, 8×8×8 k-mesh for the density of states, spin-polarised): 15 min on 16 vCPUs (AMD EPYC)."]}}